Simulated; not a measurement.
{"formula": "PtI3", "space_group": "C2/c", "property": "point defect", "of": {"defect": "O on I's site", "site": ["I", "8f", 0.1443, 0.0992, 0.1229]}, "method": {"name": "DD-RSH-CAM supercell at one k-point, with the atoms held where r²SCAN+rVV10 left them after a search in PBEsol, and corrected for its size", "program": "VASP 6.6.1, with our DFT code for the band gap and the permittivities, and pydefect 0.10.1 for the correction", "known_error": "Four deep acceptors' levels were 0.4 to 1.2 eV deeper than measured."}, "notes": ["Only the nearest neighbours are listed, so longer bonds may be left out."], "caution": "Some of these results are doubtful; see the notes after them.", "structure": {"cell": {"a": 6.737, "b": 12.034, "c": 13.333, "beta": 100.94}, "sites": [["Pt", "4c", 0.25, 0.25, 0], ["Pt", "4e", 0, 0.595, 0.25], ["I", "8f", 0.1075, 0.246, 0.6208], ["I", "8f", 0.1314, 0.4348, 0.1382], ["I", "8f", 0.1443, 0.0992, 0.1229]], "relaxed_in": "r²SCAN+rVV10", "starting_structure": "a calculated one from the Materials Project"}, "values": {"host_band_gap_eV": 0.97, "stable_charges": [0, -1], "transition_levels": [{"charges": "0/-1", "above_valence_band_eV": 0.77, "below_conduction_band_eV": 0.2}]}, "ground_state": {"method": "r²SCAN+rVV10", "program": "our DFT code", "energy_above_hull_meV_per_atom": 0, "magnetic_order": "none"}, "notes_on_the_results": {"notes": ["Those differ slightly, which adds to the error of any difference between the runs, and can by itself fail a check.", "Charges from +1 to −1 were calculated, in a supercell of 48 atoms whose images lie 11.8 Å apart. There, at one mean-value k-point, away from Γ, VASP relaxed ten defect structures with PBEsol, and then, with r²SCAN+rVV10, the best at each charge that the defect held. A relaxation stops, often at its first step in the second functional, once it is predicted to gain under 4 meV more in the first or 8 meV in the second, and that gain is counted. One that runs out of steps may have up to 50 meV left. The size correction (after Kumagai and Oba) uses a static permittivity of 10 to 24 by axis, from our DFT code's perturbation theory with r²SCAN. That functional gives this crystal a direct gap of only 0.47 eV, so the permittivity is a rough one, from a coarse k-mesh that avoids the points of high symmetry. Of three sites it is on the one that is lowest at a charge of −1, by 0.18 and 0.83 eV in PBEsol. Its other charges were started only there, and on another site its levels may differ.", "VASP then ran DD-RSH-CAM on two of the defect's structures and on the perfect cell, with the atoms held. Those are the states that were stable in r²SCAN or might become so, and the hybrid hasn't tested any other charge. The valence-band top is the perfect cell's highest level, moved by r²SCAN's step from its k-point to the true top, and the gap of 1.0 eV is DD-RSH-CAM's by our DFT code. These values leave out spin–orbit coupling, which narrows the ground state's gap by 0.05 eV. DD-RSH-CAM's share of exact exchange falls from 100% at short range to 7% at long range, which is the inverse of the crystal's electronic permittivity, and is half way between at 0.4 Å. Where a band edge is made of d levels whose shell isn't full, DD-RSH-CAM's gap can be far too wide: by 1 to 3 eV in the monoxides from MnO to NiO (Liu et al., 2020, J. Phys.: Condens. Matter 32, 015502). In our tests it is 0.7 eV too wide in TiO₂, whose shell is empty, and in LiCoO₂, whose cobalt has no moment, it is 6.5 eV where HSE06 gives 4.2.", "As the Fermi level rises through the gap, the defect's charge goes from 0 to −1. (0/−1) lies 0.77 eV above the valence-band top and 0.20 eV below the conduction-band bottom. No positive state was found to be stable in the gap.", "Counting from the valence-band top, the study from r²SCAN+rVV10's energies, in HSE06's gap of 1.0 eV, has (0/−1) at 0.67 eV. That puts (0/−1) 0.33 eV below HSE06's conduction-band bottom.", "At a charge of −1, it has 2 Pt at 2.01 to 2.04 Å, where I had 2 Pt at 2.63 to 2.66 Å, and lies 0.8 Å off the site. At a charge of 0, with one unpaired electron and 75% of the atoms' spin on one O, it has 2 Pt at 1.98 to 2.02 Å, where I had 2 Pt at 2.63 to 2.66 Å, and lies 0.9 Å off the site.", "The remaining notes are on the crystal's structure and ground state.", "The ground state's band edges weren't searched for again with spin–orbit coupling, so its gap with that may be too wide.", "In r²SCAN+rVV10, a gap as narrow as this crystal's is often half the real one, or less."]}, "run_times": {"this_property": ["Our DFT code, r²SCAN DFPT permittivity and Born charges with their ground state (16 atoms, 80 k-points, 256-point k-mesh for the density and further k-points of its own for the field's response): 11 min on 16 vCPUs (Intel Xeon).", "Our DFT code, RPA@r²SCAN dielectric matrix at one q-point with its ground state (16 atoms, 3 k-points, 2,214 empty bands, 100 eV screening cutoff): 6.6 min on 16 vCPUs (Intel Xeon).", "Our DFT code, DD-RSH-CAM single point, 2 runs (16 atoms, 30 k-points): 3.1 to 3.5 min each on 32 vCPUs (Intel Xeon).", "Our DFT code, DD-RSH-CAM's screened stand-in single point with band energies (16 atoms, 30 k-points, bands at 8 k-points): 7.1 min on 32 vCPUs (Intel Xeon).", "Our DFT code, r²SCAN single point (16 atoms, 24 k-points): 19 s on 4 vCPUs (AMD EPYC).", "Our DFT code, r²SCAN single point (16 atoms, 80 k-points): 18 s on 16 vCPUs (AMD EPYC).", "Our DFT code, r²SCAN single point with band energies, 2 runs (16 atoms, 50 k-points): 17 s (bands at 30 k-points) and 24 s (bands at 75 k-points) on 16 vCPUs (AMD EPYC).", "Our DFT code, r²SCAN single point with band energies (16 atoms, 45 k-points, bands at 4 k-points): 29 s on 4 vCPUs (Intel Xeon).", "Our DFT code, HSE06 single point with band energies (16 atoms, 30 k-points, bands at 10 k-points): 8.9 min on 32 vCPUs (Intel Xeon).", "Our DFT code, r²SCAN DFPT permittivity and Born charges with their ground state (16 atoms, 24 k-points): 7.6 min on 16 vCPUs (AMD EPYC).", "Our DFT code, r²SCAN DFPT Γ-point phonons with their ground state (16 atoms, 24 k-points): 2.6 min on 16 vCPUs (Intel Xeon).", "pydefect, finite-size charge corrections, 11 runs: 1 to 2 s each on 4 vCPUs (AMD EPYC), summing to 21 s.", "Its runs, timed or not, include those on the perfect crystal, and the semilocal search for the defect's structures."]}}